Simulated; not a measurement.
{"formula": "TlReF6", "space_group": "R-3m", "property": "magnetic ground state among collinear orders", "method": {"name": "r²SCAN", "program": "dft", "known_error": "On insulators without a U in our tests, it told rightly whether a magnet has a net moment or is an antiferromagnet in 124 of 135, missed measured ordered moments by 0.4 μB on average, and gave an order to 9 of 22 that really have none. Its competing phases and elements may have used any of our builds. Put on one zero, their energies agreed within 0.13 meV per atom in nine of ten, but about one magnetic run in fifty ended in another state."}, "notes": ["The moments are spins alone, and a site's is that within a sphere whose radius is about 0.4 of its atom's shortest bond. That holds only a third to three quarters of a 4d or 5d ion's spin.", "The values with spin–orbit coupling rest on a further run, with no atom moved and the spins started along c. All the others leave it out.", "With spin–orbit coupling a gap in r²SCAN is usually too narrow, so it needn't be nearer the real one than the gap without.", "The magnetic orders were compared without spin–orbit coupling, which is strong on Re, and can change which is lowest."], "caution": "Some of these results are doubtful; see the notes after them.", "structure": {"cell": {"a": 5.504, "c": 15.548}, "sites": [["Tl", "3a", 0, 0, 0], ["Re", "3b", 0, 0, 0.5], ["F", "18h", 0.1588, 0.8412, 0.427]], "relaxed_in": "r²SCAN", "starting_structure": "a calculated one from the Alexandria database"}, "values": {"magnetic_order": "ferromagnetic", "kind_of_order_is_decided_in_this_method": false, "net_moment_μB_per_formula_unit": 2.0, "magnetisation_T": 0.17, "site_moments_μB": {"Re": 0.92, "F": 0.06}, "with_spin_orbit": {"sizes_of_spin_moments_μB": {"Re": 0.91}, "net_spin_moment_μB_per_formula_unit": 1.94}, "without_it_on_the_same_k_points": {"sizes_of_spin_moments_μB": {"Re": 0.92}, "net_spin_moment_μB_per_formula_unit": 2.0}, "list_of_orders": [{"order": "parallel spins", "energy_meV_per_magnetic_atom": 0}, {"order": "spins opposed in none of the Re–Re pairs at 5.50 Å and all at 6.08 Å", "energy_meV_per_magnetic_atom": 0.4}, {"order": "spins opposed in 2/3 of the Re–Re pairs at 5.50 Å and 2/3 at 6.08 Å", "energy_meV_per_magnetic_atom": 0.4}, {"order": "spins opposed in 2/3 of the Re–Re pairs at 5.50 Å and 1/3 at 6.08 Å", "energy_meV_per_magnetic_atom": 0.6}]}, "ground_state": {"method": "r²SCAN", "program": "dft", "energy_above_hull_meV_per_atom": 23}, "notes_on_the_results": {"notes": ["By their coarse meshes of k-points, the list's energies can be several meV off.", "The lowest orders that were compared lie within 1 meV per magnetic atom of each other, so in this method the crystal would order only below about 10 K, if at all, unless other pairs of spins couple more strongly.", "The crystal lies 23 meV per atom above another structure of this formula, one from Alexandria in space group R-3m too but with its atoms arranged differently.", "The magnetic order is undecided, since the lowest states are too close to rank with confidence. One of them has opposed spins and no net moment, and the values are for another.", "This is the lowest state found from five collinear starts. The list's distances and energies, per Re, are from rougher runs with fewer k-points, on the structure relaxed from parallel spins. With the full k-points, and relaxed only where that promised a gain, the best other state lies 0.4 meV per Re higher. The gap depends on the order: in r²SCAN and on the same k-points, another state, with opposed spins and no net moment, has a gap that is 0.09 eV wider. The list leaves out the state without moments, which lies at +1001.", "Without a U, the gap in r²SCAN of a compound with moments on an open d shell can be several times too narrow."]}}